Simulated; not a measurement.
{"formula": "YIr2Ge2", "space_group": "I4/mmm", "property": "relaxed structure and formation energy", "method": {"name": "r²SCAN", "program": "our DFT code", "known_error": "On alloys and other crystals with few anions or none in our tests, it missed measured formation enthalpies by 0.05 eV per atom and volumes by 1.5% on average. Its competing phases and elements may have used any of our builds. Put on one zero, their energies agreed within 0.13 meV per atom in nine of ten, but about one magnetic run in fifty ended in another state."}, "notes": ["A learned potential took the relaxation's first steps, and DFT finished it. No distortion of lower symmetry was looked for, except any that an order of spins or orbitals brings, so the crystal may be unstable against one.", "The values with spin–orbit coupling rest on a further run, with no atom moved. All the others leave it out. In our tests on six compounds, our DFT code and VASP differed by 0.01 eV per atom on average in the coupling's effect on the formation energy.", "The hull is built from a list of measured and predicted phases of these elements, in the same method. Most of those were relaxed by a learned potential and then loosely by DFT, which in a few left the potential's cell as it was.", "In our tests the cohesive energies of 22 transition metals missed by 0.4 eV per atom on average, and a compound carries its elements' errors in proportion.", "The states at the Fermi level are averaged over about 0.1 eV.", "The formation energy is relative to hcp Y (ferromagnetic in r²SCAN, unlike the real metal; the moments lower that metal by about 40 meV per Y atom), fcc Ir and diamond Ge."], "structure": {"cell": {"a": 4.135, "c": 10.256}, "sites": [["Y", "2a", 0, 0, 0], ["Ir", "4d", 0, 0.5, 0.25], ["Ge", "4e", 0, 0, 0.3787]], "relaxed_in": "r²SCAN", "before_relaxation": {"source": "a calculated one from the Alexandria database", "space_group": "I4/mmm", "cell": {"a": 4.166, "c": 10.341}, "sites": [["Y", "2a", 0, 0, 0], ["Ir", "4d", 0, 0.5, 0.25], ["Ge", "4e", 0, 0, 0.3792]]}}, "values": {"formation_energy_eV_per_atom": -0.832, "energy_above_hull_meV_per_atom": 12, "cohesive_energy_eV_per_atom": 6.06, "band_gap_eV": 0.0, "states_at_fermi_level_per_eV_per_atom": 0.34, "unenhanced_sommerfeld_coefficient_mJ_per_K2_per_mol_of_atoms": 0.8, "density_g_per_cm3": 11.72, "volume_Å3_per_atom": 17.53, "magnetic_order": "none", "formation_energy_with_spin_orbit_eV_per_atom": -0.812, "band_gap_with_spin_orbit_eV": 0.0, "states_at_fermi_level_with_spin_orbit_per_eV_per_atom": 0.34, "dimensions_of_bonding": 3, "is_polar": false, "nearest_neighbours_Å": {"Ir–Ge": 2.45, "Y–Ge": 3.18}, "neighbours": {"Y": "8 Ge at 3.18 Å and 8 Ir at 3.29 Å", "Ir": "4 Ge at 2.45 Å, 4 Ir at 2.92 Å and 4 Y at 3.29 Å", "Ge": "4 Ir at 2.45 Å, 1 Ge at 2.49 Å and 4 Y at 3.18 Å"}, "lowest_mixture_of_other_formulas": [{"formula": "Y4Ir7Ge6", "space_group": "Im-3m", "share_of_atoms": 0.729, "formation_energy_eV_per_atom": -0.942, "structure_is_by_analogy": true}, {"formula": "Y2Ir3Ge5", "space_group": "Ibam", "share_of_atoms": 0.143, "formation_energy_eV_per_atom": -0.78, "structure_is_from": "the Materials Project"}, {"formula": "Ir4Ge5", "space_group": "P-4c2", "share_of_atoms": 0.129, "formation_energy_eV_per_atom": -0.355, "structure_is_from": "the Materials Project"}], "energy_above_that_mixture_meV_per_atom": 12}, "notes_on_the_results": {"notes": ["Another structure of this formula, one built by analogy with a form of TbIr₂Ge₂, in space group P4/nmm, lies 4 meV per atom below the crystal, which counts as a tie, and has nearly the same volume.", "The relaxed crystal is itself among the listed phases, one built by analogy with a form of YRh₂Ge₂.", "No lower state came from starting with parallel or opposed spins."]}, "run_times": {"relaxation_and_ground_state": ["The learned potential PET-MAD, first guess at the structure, which DFT may not use (5 atoms): 9 s on 4 vCPUs (Intel Xeon).", "Our DFT code, r²SCAN single point, 10 runs: from 6 s (5 atoms, 128 k-points, spin-polarised) to 22 s (10 atoms, 200 k-points, spin-polarised, light settings) on 4 vCPUs (AMD EPYC), summing to 1.7 min.", "Our DFT code, r²SCAN single point (10 atoms, 288 k-points, spin-polarised, light settings): 12 s on 16 vCPUs (AMD EPYC).", "Our DFT code, r²SCAN relaxation (5 atoms, 512 k-points, 5 steps): 15 s on 4 vCPUs (AMD EPYC).", "Our DFT code, r²SCAN single point with band energies (5 atoms, 512 k-points, bands at 210 k-points): 16 s on 4 vCPUs (AMD EPYC).", "Our DFT code, r²SCAN single point with density of states (5 atoms, 243 k-points, 1,944-point k-mesh for the density of states): 14 s on 4 vCPUs (AMD EPYC).", "Our DFT code, r²SCAN+SOC single point with density of states (5 atoms, 243 k-points, 1,944-point k-mesh for the density of states): 12 s on 16 vCPUs (AMD EPYC).", "Together these used 17 vCPU-minutes."]}}